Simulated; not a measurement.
{"material": "Au(001) on Ti₂N(111) (anti-rutile structure)", "family": "metal films on ceramics with which they would react", "design": {"metal": "Au(001)", "substrate": "Ti2N(111)"}, "interface": "Au(001) on Ti₂N(111) (anti-rutile structure)", "metal_structure": "fcc", "model": "A clean film on a clean face, at 0 K. It is strained to a common cell with at least six of its atoms to a layer, and never to a smaller one or a multiple of that, even where the two lattices match, so it usually meets the face at many different sites. The work of adhesion is the work to part them, or twice the metal's surface energy if that is less. The contact angle follows from it by the Young–Dupré equation.", "method": "r²SCAN+rVV10 with PAW at 450 eV, in the DFT code. The learned potential PET-MAD searched for the face's reconstruction and the film's placing, and DFT relaxed the lowest that it found, with the ceramic's lower half held and the film's outer layers rigid. There is no dipole correction. Each material's crystal and surface energy, and an insulator's band edges, were calculated once beforehand, and aren't among this design's timed runs.", "check_against_measurements": {"summary": "This method failed its check. On 45 pairs that would react, changes in the work of adhesion were 1.3 J/m² from those of liquid drops, mostly read at second hand, where 0.45 was allowed and predicting none gives 0.94. Under half of the large changes had the right sign. The drops' works were divided by 0.78, for temperature. A real drop lies on the products of its reaction, while this film lies on the unreacted crystal. The angle was not scored, and the height and any barrier are unchecked.", "properties": {}}, "caution": "Some of these results are doubtful; see the notes after them.", "work_of_adhesion_J_per_m2": 2.79, "work_to_part_J_per_m2": 2.96, "work_to_part_before_sides_relax_J_per_m2": 3.5, "work_to_part_by_PET_MAD_J_per_m2": 2.35, "given_back_as_sides_relax_J_per_m2": {"film": 0.26, "ceramic": 0.28}, "contact_angle_degrees": 0, "metal_surface_energy_J_per_m2": 1.39, "ceramic_surface_energy_mean_of_both_faces_J_per_m2": 2.54, "first_layer_above_highest_ceramic_atom_angstrom": 2.11, "first_layer_to_nearest_ceramic_atom": {"Au–Ti": {"least_angstrom": 2.65, "mean_angstrom": 2.87, "film_atoms": 8, "film_atoms_near_the_least": 6, "near_means_within_angstrom": 0.35}, "Au–N": {"least_angstrom": 2.43, "mean_angstrom": 2.99, "film_atoms": 8, "film_atoms_near_the_least": 4, "near_means_within_angstrom": 0.35}}, "in_the_top_angstrom_of_a_cell_of_the_bare_face": "2 N and 4 Ti", "area_angstrom2": 64.2, "film_principal_strains": [-0.0006, -0.0448], "angle_as_laid_between_film_shortest_in_plane_bond_and_face_shortest_repeat_degrees": 0.0, "k_mesh": [5, 3, 1], "crystals": ["Ti₂N is indexed in P42/mnm, with a = 4.925 Å, c = 3.019 Å, as DFT relaxed it. It started from the Crystallography Open Database's entry 1100031, which PET-MAD relaxed first."], "structure_relaxed_by_PET_MAD": {"cell_angstrom": [[5.776, 0.0, 0.0], [-2.622, 11.114, 0.0], [0.0, 0.0, 26.981]], "elements": ["Ti", "Ti", "Ti", "Ti", "Ti", "Ti", "N", "N", "Ti", "Ti", "N", "N", "Ti", "Ti", "N", "N", "Ti", "Ti", "Ti", "Ti", "Ti", "Ti", "N", "N", "Ti", "Ti", "Ti", "Ti", "Ti", "Ti", "N", "N", "Ti", "Ti", "N", "N", "Ti", "Ti", "Ti", "Ti", "Ti", "Ti", "N", "N", "Ti", "Ti", "N", "N", "Au", "Au", "Au", "Au", "Au", "Au", "Au", "Au", "Au", "Au", "Au", "Au", "Au", "Au", "Au", "Au", "Au", "Au", "Au", "Au", "Au", "Au", "Au", "Au", "Au", "Au", "Au", "Au", "Au", "Au", "Au", "Au"], "positions_angstrom": [[2.951, 2.21, 5.558], [-1.248, 7.767, 5.558], [0.097, 2.614, 5.78], [1.674, 8.171, 5.78], [4.093, 4.924, 5.756], [-0.106, 10.481, 5.756], [1.325, 1.003, 5.5], [2.902, 6.56, 5.5], [1.266, 5.348, 5.914], [2.843, 10.905, 5.914], [4.2, 3.179, 6.795], [0.001, 8.736, 6.795], [1.386, 1.049, 7.736], [2.963, 6.606, 7.736], [1.295, 5.35, 7.95], [2.872, 10.907, 7.95], [4.272, 1.461, 7.94], [0.072, 7.018, 7.94], [2.548, 3.717, 7.915], [-1.65, 9.274, 7.915], [-0.356, 4.132, 8.15], [1.222, 9.689, 8.15], [2.622, 1.981, 9.091], [-1.577, 7.538, 9.091], [1.455, 5.344, 10.027], [3.03, 10.893, 10.031], [2.758, 0.36, 10.387], [4.343, 5.923, 10.379], [0.904, 2.49, 10.161], [2.483, 8.049, 10.166], [-0.255, 4.196, 10.237], [1.32, 9.75, 10.247], [3.772, 3.092, 10.377], [-0.425, 8.646, 10.391], [0.91, 0.888, 11.391], [2.501, 6.455, 11.387], [-0.144, 4.134, 12.296], [1.434, 9.688, 12.316], [2.943, 4.862, 12.64], [-1.258, 10.412, 12.681], [4.904, 1.331, 12.406], [0.736, 6.888, 12.44], [3.895, 3.075, 12.438], [-0.283, 8.636, 12.461], [2.169, 2.015, 12.696], [3.775, 7.576, 12.714], [-1.001, 5.86, 12.514], [3.182, 0.297, 12.536], [6.162, 0.991, 14.763], [7.041, 3.77, 14.583], [5.115, 6.055, 15.106], [5.723, 8.864, 15.148], [8.96, 0.564, 15.155], [9.92, 3.294, 14.919], [2.216, 6.522, 14.764], [2.828, 9.343, 14.642], [4.295, -0.867, 17.239], [4.511, 1.937, 17.267], [4.011, 4.746, 17.276], [4.156, 7.612, 17.212], [7.106, -0.698, 17.168], [7.376, 2.081, 17.132], [6.934, 4.795, 17.17], [7.105, 7.525, 17.246], [5.628, 0.588, 19.431], [5.695, 3.367, 19.431], [5.762, 6.145, 19.431], [5.828, 8.924, 19.431], [8.516, 0.588, 19.431], [8.583, 3.367, 19.431], [2.873, 6.145, 19.431], [2.94, 8.924, 19.431], [4.151, -0.801, 21.481], [4.218, 1.978, 21.481], [4.284, 4.756, 21.481], [4.351, 7.534, 21.481], [7.039, -0.801, 21.481], [7.106, 1.978, 21.481], [7.172, 4.756, 21.481], [7.239, 7.534, 21.481]]}, "structure_relaxed_by_DFT": {"cell_angstrom": [[5.776, 0.0, 0.0], [-2.622, 11.114, 0.0], [0.0, 0.0, 26.981]], "elements": ["Ti", "Ti", "Ti", "Ti", "Ti", "Ti", "N", "N", "Ti", "Ti", "N", "N", "Ti", "Ti", "N", "N", "Ti", "Ti", "Ti", "Ti", "Ti", "Ti", "N", "N", "Ti", "Ti", "Ti", "Ti", "Ti", "Ti", "N", "N", "Ti", "Ti", "N", "N", "Ti", "Ti", "Ti", "Ti", "Ti", "Ti", "N", "N", "Ti", "Ti", "N", "N", "Au", "Au", "Au", "Au", "Au", "Au", "Au", "Au", "Au", "Au", "Au", "Au", "Au", "Au", "Au", "Au", "Au", "Au", "Au", "Au", "Au", "Au", "Au", "Au", "Au", "Au", "Au", "Au", "Au", "Au", "Au", "Au"], "positions_angstrom": [[2.951, 2.21, 5.558], [-1.248, 7.767, 5.558], [0.097, 2.614, 5.78], [1.674, 8.171, 5.78], [4.093, 4.924, 5.756], [-0.106, 10.481, 5.756], [1.325, 1.003, 5.5], [2.902, 6.56, 5.5], [1.266, 5.348, 5.914], [2.843, 10.905, 5.914], [4.2, 3.179, 6.795], [0.001, 8.736, 6.795], [1.386, 1.049, 7.736], [2.963, 6.606, 7.736], [1.295, 5.35, 7.95], [2.872, 10.907, 7.95], [4.272, 1.461, 7.94], [0.072, 7.018, 7.94], [2.548, 3.717, 7.915], [-1.65, 9.274, 7.915], [-0.356, 4.132, 8.15], [1.222, 9.689, 8.15], [2.622, 1.981, 9.091], [-1.577, 7.538, 9.091], [1.441, 5.363, 10.03], [3.019, 10.907, 10.031], [2.729, 0.33, 10.338], [4.315, 5.894, 10.334], [0.922, 2.488, 10.168], [2.505, 8.049, 10.174], [-0.258, 4.193, 10.218], [1.319, 9.745, 10.231], [3.794, 3.061, 10.346], [-0.399, 8.61, 10.362], [0.931, 0.881, 11.401], [2.521, 6.454, 11.398], [-0.149, 4.124, 12.252], [1.43, 9.678, 12.282], [2.949, 4.839, 12.626], [-1.246, 10.387, 12.674], [4.933, 1.308, 12.397], [0.771, 6.866, 12.458], [3.906, 3.053, 12.424], [-0.272, 8.61, 12.439], [2.197, 1.98, 12.7], [3.803, 7.541, 12.719], [-0.998, 5.841, 12.495], [3.186, 0.276, 12.518], [6.128, 0.933, 14.737], [7.01, 3.715, 14.523], [5.14, 5.949, 15.031], [5.722, 8.754, 15.068], [8.909, 0.466, 15.077], [9.866, 3.186, 14.839], [2.238, 6.464, 14.745], [2.819, 9.289, 14.599], [4.279, -0.903, 17.14], [4.444, 1.887, 17.17], [4.069, 4.692, 17.183], [4.138, 7.552, 17.095], [7.093, -0.76, 17.075], [7.31, 2.031, 17.071], [7.0, 4.766, 17.098], [7.097, 7.498, 17.177], [5.617, 0.582, 19.282], [5.684, 3.36, 19.282], [5.75, 6.139, 19.282], [5.817, 8.917, 19.282], [8.505, 0.582, 19.282], [8.572, 3.36, 19.282], [2.862, 6.139, 19.282], [2.929, 8.917, 19.282], [4.14, -0.807, 21.332], [4.206, 1.971, 21.332], [4.273, 4.75, 21.332], [4.34, 7.528, 21.332], [7.028, -0.807, 21.332], [7.095, 1.971, 21.332], [7.161, 4.75, 21.332], [7.228, 7.528, 21.332]]}, "work_of_adhesion_is_capped": "The calculated work to part is larger than the metal's own work of cohesion, so the work of adhesion is the latter. The work to part is the interface's, and a margin of under about 0.1 J/m² doesn't settle which would break first.", "notes_on_the_results": {"warnings": ["The first layer's atoms have moved sideways against one another by 0.8 Å in rms, so that layer has turned or rearranged under the rest of the film, and the results are for that structure. In PET-MAD this placing takes 2.35 J/m² to part, against a median of 2.35 for all 16.", "Relaxed from where they part, the two sides would give 3.01 J/m². The work to part is less, since a side lies lower when it's relaxed as it was first made.", "By PET-MAD's energies of known phases, these two would react, by 0.17 eV an atom. This is their contact before any new phase has grown."]}, "run_times": ["search of a film's placings with PET-MAD (80 atoms): 63 s on 16 vCPUs (AMD EPYC).", "r²SCAN+rVV10 relaxation of a slab, 5 runs (32 to 80 atoms): 89 to 739 s each on 16 vCPUs (Intel Xeon)."]}